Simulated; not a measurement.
{"formula": "BaCaSn", "space_group": "P6_3mc", "property": "electric field gradients and quadrupole couplings", "method": {"name": "r²SCAN", "program": "dft", "known_error": "In our tests on 74 crystals, 83 quadrupole couplings of various elements lay typically 10% from the measured ones, and within 25% four times in five, though small ones can be far off."}, "notes": ["The gradients are for atoms at rest. Vzz is the tensor's principal value of largest size. A coupling is the size of eQVzz/h, for the isotope's tabulated quadrupole moment Q (Stone, IAEA, INDC(NDS)-0833, 2021).", "Spin–orbit coupling is left out, which can move the gradients at and beside Sn. In our tests it moved some heavy elements' by next to nothing, and Bi's in Bi₂Se₃ by over half."], "caution": "The crystal's structure or ground state is in some doubt; see the notes after the results.", "structure": {"cell": {"a": 5.523, "c": 8.543}, "sites": [["Ba", "2a", 0, 0, 0], ["Ca", "2b", "1/3", "2/3", 0.2271], ["Sn", "2b", "1/3", "2/3", 0.7838]], "relaxed_in": "r²SCAN", "starting_structure": "a calculated one from the Open Quantum Materials Database"}, "values": {"sites": {"Ba": {"Vzz_1e21_V_per_m2": 0.61, "asymmetry": 0.0, "Vzz_axis": "along c", "isotope": "137Ba", "quadrupole_coupling_size_MHz": 3.46, "highest_NQR_line_MHz": 1.73}, "Ca": {"Vzz_1e21_V_per_m2": 3.02, "asymmetry": 0.0, "isotope": "43Ca", "quadrupole_coupling_size_MHz": 2.98, "highest_NQR_line_MHz": 0.639}, "Sn": {"Vzz_1e21_V_per_m2": 8.76, "asymmetry": 0.0}}}, "ground_state": {"method": "r²SCAN", "program": "dft", "energy_above_hull_meV_per_atom": 93, "magnetic_order": "none"}, "notes_on_the_results": {"notes": ["The remaining notes are on the crystal's structure and ground state.", "The crystal lies 93 meV per atom above another structure of this formula, one from the Materials Project in space group Pnma.", "In r²SCAN, a gap as narrow as this crystal's is often half the real one, or less."]}, "run_times": {"this_property": ["r²SCAN single point with electric field gradients (6 atoms, 245 k-points): 12 s on 4 vCPUs (Intel Xeon)."]}}